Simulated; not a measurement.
{"formula": "TiBi", "space_group": "P4/nmm", "property": "optical response and colour of a metal", "method": {"name": "r²SCAN+rVV10", "program": "dft", "known_error": "In our tests on 21 metals, its reflectance near 633 nm missed the measured one by 4 percentage points in the median, but by 19 to 28 in copper, TiN and AuAl₂, and in an earlier test by 38 in VN."}, "notes": ["The spectrum is that of independent particles, without local fields or spin–orbit coupling. The free electrons' damping isn't calculated, but taken as 0.1 eV. The transitions between bands are smeared by 0.1 eV, and their lifetimes, which would smooth peaks and dips, are left out.", "A reflectance is a flat surface's at normal incidence, and the colour is that of its mirror reflection in daylight. They and ε are means over polarisations. The film is free-standing and has that mean ε, and the sunlight is AM1.5G. The sphere is far smaller than the wavelength, and a value for a range is a mean over photon energy. The dip is the lowest clear local minimum from 390 to 750 nm, and its place is only rough.", "Local fields would change ε most for light polarised perpendicular to its layers.", "The lowest plasmon is taken as the first energy at which ε₁ rises through zero with an ε₂ under 2, or under 5 if that zero is sharp. The strongest peak of energy loss can lie far higher. Over 8 eV ε₁ often grazes zero, so the plasmon can be many eV wide, and another zero could have counted. Its energy hasn't been tested against measurement."], "caution": "The crystal's structure or ground state is in some doubt; see the notes after the results.", "values": {"unscreened_plasma_energy_of_free_electrons_eV": 4.3, "least_unscreened_plasma_energy_over_polarisations_eV": 1.86, "polarisation_of_plasmon_and_onset": "across c", "lowest_plasmon_eV": 16.39, "interband_onset_eV": null, "reflectance_percent": {"450 nm": 45, "550 nm": 46, "633 nm": 50, "650 nm": 50}, "permittivity_at_633_nm": {"ε1": 2.3, "ε2": 16}, "dip_in_reflectance": {"wavelength_nm": 520, "reflectance_percent": 45}, "interband_ε2": {"0.5 eV": 26, "0.75 eV": 21, "1 eV": 16, "1.25 eV": 18, "1.5 eV": 22, "2 eV": 15, "3 eV": 17, "5 eV": 9.4}, "colour_CIELAB": {"L*": 74, "a*": 3, "b*": 2, "C*": 4}, "sunlight_absorbed_by_an_opaque_piece_percent": 49, "daylight_through_a_10_nm_film_percent": 32, "width_of_hyperbolic_range_eV": 0.16, "absorption_of_a_small_sphere_in_water_um2_per_um3": {"400 to 700 nm": 13, "700 to 1350 nm": 5.3}, "mean_interband_ε2_from_800_to_2500_nm": 20}, "structure": {"origin_choice": 2, "cell": {"a": 3.527, "c": 7.797}, "sites": [["Ti", "2c", 0.25, 0.25, 0.0919], ["Bi", "2c", 0.25, 0.25, 0.7103]], "relaxed_in": "r²SCAN+rVV10", "starting_structure": "a calculated one from the Open Quantum Materials Database"}, "ground_state": {"method": "r²SCAN+rVV10", "program": "dft", "energy_above_hull_meV_per_atom": 37, "magnetic_order": "none"}, "notes_on_the_results": {"notes": ["The free electrons' plasma energy is 4.30 eV (5.1 across c and 1.9 along c). The plasmon is given for light polarised across c, where the crystal conducts best. That polarisation's ε₁ first rises through zero at 1.13 eV, but with an ε₂ of 20 that is too damped to count as a plasmon. The lowest zero that is sharp, or has little loss, is the plasmon at 16.39 eV.", "Up to 8 eV, the mean ε₂ of the transitions between bands has local peaks of 22 at 1.5 eV and 18 at 3.1 eV. For light polarised across c, the ε₂ of the transitions between bands is already over 1 at 0.3 eV, the lowest energy that is looked at, so no onset is given. A clear window, in which it stays under 1 just above the plasmon, is looked for only where the plasmon lies under 5 eV.", "At 633 nm, by axis, ε is −2.9 + 19i across c and 13 + 10i along c. Depending on the polarisation, it reflects 56% across c and 39% along c, a contrast of 17 points.", "The absorption of a small sphere of it in water has no strong, clear peak between 0.5 and 5 eV, but rises to 51 μm² per μm³ by 5 eV. The sphere's plasmon needs ε₁ near −3.5 and a small ε₂.", "From 0.52 eV to 0.68 eV the crystal is hyperbolic: ε₁ is negative for one polarisation and positive for another, and in both larger in size than ε₂. The loss matters least at 0.60 eV, where ε is −50 + 39i across c and 17 + 14i along c. Its lower end is set by the positive ε₁, and just beyond it ε is 13 + 13i along c. Its upper end is set by the positive ε₁, and just beyond it ε is 17 + 18i along c.", "The remaining notes are on the crystal's structure and ground state.", "Another structure of this formula, one built by analogy with a form of TiSb, in space group P6_3/mmc, lies 8 meV per atom below the crystal."]}, "run_times": {"this_property": ["r²SCAN+rVV10 single point with independent-particle optics (4 atoms, 576 k-points, 66 bands, k·p interpolation between the k-points): 62 s on 4 vCPUs (Intel Xeon)."]}}